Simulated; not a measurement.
{"formula": "BiPdF6", "space_group": "Fm-3m", "property": "relaxed structure and formation energy", "method": {"name": "r²SCAN", "program": "dft", "known_error": "On oxides and halides in our tests, it missed measured formation enthalpies by 0.07 eV per atom and volumes by 1% on average. Its competing phases and elements may have used any of our builds. Put on one zero, their energies agreed within 0.13 meV per atom in nine of ten, but about one magnetic run in fifty ended in another state."}, "notes": ["A learned potential took the relaxation's first steps, and DFT finished it. No distortion of lower symmetry was looked for, except any that an order of spins or orbitals brings, so the crystal may be unstable against one.", "The values with spin–orbit coupling rest on a further run, with no atom moved and the spins started along c. All the others leave it out. In our tests on four compounds of Pb, formation energies lay 0.12 eV per atom below measured enthalpies on average without the coupling, and 0.03 below with it.", "The hull is built from a list of measured and predicted phases of these elements, in the same method. Most of those were relaxed by a learned potential and then loosely by DFT, which in a few left the potential's cell as it was.", "In our tests the cohesive energies of 22 transition metals missed by 0.4 eV per atom on average, and a compound carries its elements' errors in proportion.", "Without spin–orbit coupling, which lowers free atoms of Tl, Pb, Bi and Po, the cohesive energy is too high.", "The states at the Fermi level are averaged over about 0.1 eV.", "Our list of phases has no other structure of this formula, so none was compared.", "Without a U, r²SCAN can turn an insulating oxide or halide with moments into a metal.", "r²SCAN can give a metal moments that are too large, or that the real one lacks, and can choose the wrong order."], "structure": {"cell": {"a": 8.494}, "sites": [["Bi", "4a", 0, 0, 0], ["Pd", "4b", 0.5, 0.5, 0.5], ["F", "24e", 0.2604, 0, 0]], "relaxed_in": "r²SCAN", "before_relaxation": {"source": "a calculated one from the Alexandria database", "space_group": "Fm-3m", "cell": {"a": 8.581}, "sites": [["Bi", "4a", 0, 0, 0], ["Pd", "4b", 0.5, 0.5, 0.5], ["F", "24e", 0.2595, 0, 0]]}}, "values": {"formation_energy_eV_per_atom": -1.952, "energy_above_hull_meV_per_atom": 95, "cohesive_energy_eV_per_atom": 3.41, "band_gap_eV": 0.0, "states_at_fermi_level_per_eV_per_atom": 0.21, "unenhanced_sommerfeld_coefficient_mJ_per_K2_per_mol_of_atoms": 0.5, "density_g_per_cm3": 4.65, "volume_Å3_per_atom": 19.15, "magnetic_order": "ferromagnetic", "kind_of_order_is_decided_in_this_method": true, "net_moment_μB_per_formula_unit": 1.0, "formation_energy_with_spin_orbit_eV_per_atom": -1.88, "band_gap_with_spin_orbit_eV": 0.0, "states_at_fermi_level_with_spin_orbit_per_eV_per_atom": 0.21, "dimensions_of_bonding": 3, "is_polar": false, "nearest_neighbours_Å": {"Pd–F": 2.04, "Bi–F": 2.21}, "neighbours": {"Bi": "6 F at 2.21 Å [BiF₆ octahedron]", "Pd": "6 F at 2.04 Å [PdF₆ octahedron]", "F": "1 Pd at 2.04 Å and 1 Bi at 2.21 Å (Pd–F–Bi 180°)"}, "lowest_mixture_of_other_formulas": [{"formula": "BiF3", "space_group": "Pnma", "share_of_atoms": 0.5, "formation_energy_eV_per_atom": -2.612, "structure_is_from": "the Materials Project"}, {"formula": "PdF3", "space_group": "R-3", "share_of_atoms": 0.5, "formation_energy_eV_per_atom": -1.483, "structure_is_from": "our own calculations"}], "energy_above_that_mixture_meV_per_atom": 95}, "notes_on_the_results": {"notes": ["Through its 6 F, Bi shares corners with 6 Pd. Through its 6 F, Pd shares corners with 6 Bi.", "The formation energy is relative to rhombohedral Bi, fcc Pd (ferromagnetic in r²SCAN, unlike the real metal; the moments lower that metal by about 10 meV per Pd atom) and F₂ molecules.", "A distortion to a lower symmetry strains the crystal by up to 0.4% and shifts atoms by up to 0.02 Å, which is averaged out in the structure that is given. Before that averaging, Pd has 6 F (2 at 2.01 and 4 at 2.05 Å).", "It has no gap, as the valence and conduction bands overlap, by at least 0.62 eV.", "With spin–orbit coupling it has no gap, as the valence and conduction bands, of both spins together, overlap by at least 0.64 eV. Without it there is none, as they overlap by at least 0.62 eV. The two overlaps come from different k-points, so a change in them needn't all be the coupling's."]}, "run_times": {"relaxation_and_ground_state": ["The learned potential PET-MAD, first guess at the structure, which DFT may not use (8 atoms): 10 s on 4 vCPUs (Intel Xeon).", "r²SCAN single point, 14 runs: from 5 s (8 atoms, 6×6×6 k-mesh, light settings) to 16 s (16 atoms, 108 k-points, spin-polarised, light settings) on 4 vCPUs (AMD EPYC), summing to 2.1 min.", "r²SCAN single point, 4 runs (spin-polarised): from 8 s (16 atoms, 96 k-points, light settings) to 13 s (32 atoms, 64 k-points, light settings) on 16 vCPUs (AMD EPYC), summing to 43 s.", "r²SCAN relaxation (8 atoms, 6×6×6 k-mesh, spin-polarised, 4 steps): 11 s on 4 vCPUs (AMD EPYC).", "r²SCAN relaxation, 4 runs (spin-polarised): from 16 s (8 atoms, 7×7×7 k-mesh, 8 steps) to 19 s (16 atoms, 108 k-points, 9 steps) on 16 vCPUs (AMD EPYC), summing to 67 s.", "r²SCAN single point with band energies, 4 runs (8 atoms, 600 k-points, spin-polarised): from 9 s (bands at 48 k-points) to 26 s (bands at 425 k-points) on 16 vCPUs (AMD EPYC), summing to 57 s.", "r²SCAN single point with density of states (8 atoms, 5×5×5 k-mesh, 10×10×10 k-mesh for the density of states, spin-polarised): 9 s on 16 vCPUs (AMD EPYC).", "r²SCAN+SOC single point with density of states (8 atoms, 5×5×5 k-mesh, 10×10×10 k-mesh for the density of states): 27 s on 16 vCPUs (AMD EPYC).", "r²SCAN+SOC single point with band energies (8 atoms, 5×5×5 k-mesh, bands at 16 k-points): 10 s on 16 vCPUs (AMD EPYC).", "Together these used 67 vCPU-minutes."]}}